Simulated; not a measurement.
{"formula": "Cu2InGaTe2Se2", "space_group": "C2", "property": "point defect", "of": {"defect": "Mg on Ga's site"}, "method": {"name": "HSE06 supercell at one k-point, with the atoms held where r²SCAN+rVV10 left them after a search in PBEsol, and corrected for its size", "program": "VASP 6.6.1, with our DFT code for the band gap and the permittivities, and pydefect 0.10.1 for the correction", "known_error": "Only two deep acceptors' levels were checked, which were 0.06 and 0.13 eV deeper than measured."}, "notes": ["Charges from +1 to −1 were calculated, in a supercell of 48 atoms whose images lie 11.0 Å apart. There, at one mean-value k-point, away from Γ, VASP relaxed eight defect structures with PBEsol, and then, with r²SCAN+rVV10, the best at each charge that the defect held. A relaxation stops, often at its first step in the second functional, once it is predicted to gain under 4 meV more in the first or 8 meV in the second, and that gain is counted. One that runs out of steps may have up to 50 meV left. The size correction (after Kumagai and Oba) uses a static permittivity of 12.0 to 12.6 by axis, from our DFT code's perturbation theory with r²SCAN. That functional gives this crystal a direct gap of only 0.38 eV, so the permittivity is a rough one, from a coarse k-mesh that avoids the points of high symmetry.", "Only the nearest neighbours are listed, so longer bonds may be left out.", "A shallow level's depth isn't the hybrid's own, since the model takes its mass and permittivity from the study in r²SCAN.", "The remaining notes are on the crystal's structure and ground state.", "r²SCAN+rVV10 puts Cu's and Ag's filled d levels too high, so such a compound's gap is typically 0.6 to 1.1 eV too narrow, and can close.", "With spin–orbit coupling a gap in r²SCAN+rVV10 is usually too narrow, so it needn't be nearer the real one than the gap without."], "caution": "Some of these results are doubtful; see the notes after them.", "structure": {"cell": {"a": 8.336, "b": 11.744, "c": 5.893, "beta": 134.89}, "sites": [["Cu", "2a", 0, 0, 0], ["Cu", "2b", 0, 0.2748, 0.5], ["In", "2a", 0, 0.5055, 0], ["Ga", "2b", 0, 0.769, 0.5], ["Te", "4c", 0.2236, 0.1433, 0.9858], ["Se", "4c", 0.2354, 0.8826, 0.4725]], "relaxed_in": "r²SCAN+rVV10", "starting_structure": "a calculated one from the Materials Project"}, "values": {"host_band_gap_eV": 0.97, "stable_charges": [0, -1], "transition_levels": [{"charges": "0/-1", "above_valence_band_eV": 0.03, "below_conduction_band_eV": 0.94, "kind": "shallow acceptor"}]}, "ground_state": {"method": "r²SCAN+rVV10", "program": "our DFT code", "energy_above_hull_meV_per_atom": 34, "magnetic_order": "none"}, "notes_on_the_results": {"notes": ["VASP then ran HSE06 on two of the defect's structures and on the perfect cell, with the atoms held. Those are the states that were stable in r²SCAN or might become so, and the hybrid hasn't tested any other charge. The valence-band top is the perfect cell's highest level, moved by r²SCAN's step from its k-point to the true top, and the gap of 1.0 eV is HSE06's by our DFT code. These values leave out spin–orbit coupling, which narrows the ground state's gap by 0.11 eV.", "As the Fermi level rises through the gap, the defect's charge goes from 0 to −1. (0/−1) is shallow: no deeper state of its hole was found, and a hydrogen-like model with a calculated band mass of 0.35 free-electron masses binds it by roughly 0.031 eV. No positive state was found to be stable in the gap.", "Counting from the valence-band top, the study from r²SCAN+rVV10's energies, in the same gap, has (0/−1) shallow, about 0.031 eV from the valence-band top by a hydrogen-like model.", "At a charge of −1, it has 2 Se at 2.54 Å and 2 Te at 2.72 Å, where Ga had 2 Se at 2.47 Å and 2 Te at 2.61 Å.", "In HSE06 some of the charge is in a band at a charge of 0, so that state is left out.", "These further numbers aren't settled. A state at a charge of 0 isn't counted, since some of the charge is in a band. If it is counted, then by HSE06's own states, at 0 and −1, (0/−1) lies 0.11 eV above the valence-band top. The energy of so spread a hole depends on the cell. At its one k-point, the perfect crystal's highest filled level lies 0.16 eV below the valence-band top, and the hole gains up to 0.11 eV by exchange with itself."]}, "run_times": {"this_property": ["Our DFT code, r²SCAN single point, 2 runs (8 atoms): 21 s (48 k-points) and 23 s (200 k-points) on 4 vCPUs.", "Our DFT code, r²SCAN single point with band energies (8 atoms, 128 k-points, bands at 180 k-points): 18 s on 16 vCPUs (AMD EPYC).", "Our DFT code, r²SCAN single point with band energies, 2 runs (8 atoms): 15 s (128 k-points, bands at 5 k-points) and 19 s (112 k-points, bands at 4 k-points) on 4 vCPUs.", "Our DFT code, HSE06 single point with band energies (8 atoms, 75 k-points, bands at 2 k-points): 2.3 min on 16 vCPUs (AMD EPYC).", "Our DFT code, HSE06 single point (8 atoms, 75 k-points): 77 s on 16 vCPUs (AMD EPYC).", "Our DFT code, r²SCAN DFPT permittivity and Born charges with their ground state (8 atoms, 45 k-points): 8.3 min on 4 vCPUs (Intel Xeon 6975P-C).", "Our DFT code, r²SCAN DFPT Γ-point phonons with their ground state (8 atoms, 45 k-points): 45 min on 4 vCPUs (Intel Xeon 6975P-C).", "pydefect, finite-size charge corrections, 8 runs: 2 to 3 s each on 4 vCPUs (AMD EPYC), summing to 20 s.", "Its runs, timed or not, include those on the perfect crystal, and the semilocal search for the defect's structures."]}}